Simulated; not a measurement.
{"series": "The Σ3 (112)[1-10] symmetric tilt boundary in rock salt crystals", "what_changes": "the crystal", "about": "These values are gathered from the members' own records, and the series may have further members that aren't given here. A pair of members is compared in the methods that have both. The methods disagree on it if two put it in opposite orders, each by more than any stated margin, and it's otherwise too close to tell if one is within that margin. Signs are counted likewise. A percentage is null where the mean size is within the margin. Agreement between methods doesn't show that they're right.", "quantities": [{"quantity": "the boundary's energy, in J/m²", "methods_and_checks": [{"for": ["HfN", "ZrN"], "about": "DFT at 0 K in the DFT code, on the lowest form that a search with potentials found, but for any that was set aside. r²SCAN relaxed it, and PBEsol and RPBE are single points, scaled to their own bulk volumes. The boundary has the crystal's own composition. The parted faces keep the boundary's repeat, with no larger reconstruction, and may keep part of the boundary. A larger repeat or a further search may find a weaker cut. Our energies of conducting compounds' boundaries have no lab check, as we found no usable measurement."}, {"for": ["MgO"], "about": "DFT at 0 K in the DFT code, on the lowest form that a search with potentials found, but for any that was set aside. r²SCAN relaxed it, and HSE06 and PBEsol are single points, scaled to their own bulk volumes. The boundary has the crystal's own composition. The parted faces keep the boundary's repeat, or a small multiple of it, with no larger reconstruction, and may keep part of the boundary. A larger repeat or a further search may find a weaker cut. Too few measurements could be compared to pass or fail our energies of oxides' boundaries. The mean error of r²SCAN was 0.83 J/m² for 2 loosely measured polycrystals, MgO and Al₂O₃ (45% of their size). Two or three ordered boundaries stood for each."}, {"for": ["TaC", "TiC", "TiN"], "about": "DFT at 0 K in the DFT code, on the lowest form that a search with potentials found, but for any that was set aside. r²SCAN relaxed it, and PBEsol and RPBE are single points, scaled to their own bulk volumes. The boundary has the crystal's own composition. The parted faces keep the boundary's repeat, or a small multiple of it, with no larger reconstruction, and may keep part of the boundary. A larger repeat or a further search may find a weaker cut. Our energies of conducting compounds' boundaries have no lab check, as we found no usable measurement."}], "members": [{"member": "HfN", "r²SCAN": 1.732, "PBEsol": 2.205, "RPBE": 1.502}, {"member": "MgO", "note": "On average its cut runs about 2 Å to one side of the boundary's plane, so one face may keep most or all of the boundary.", "r²SCAN": 2.216, "HSE06": 2.153, "PBEsol": 2.084}, {"member": "TaC", "r²SCAN": 2.143, "PBEsol": 2.278, "RPBE": 2.005}, {"member": "TiC", "r²SCAN": 2.003, "PBEsol": 1.749, "RPBE": 1.645}, {"member": "TiN", "r²SCAN": 2.389, "PBEsol": 2.46, "RPBE": 2.096}, {"member": "ZrN", "r²SCAN": 2.204, "PBEsol": 2.431, "RPBE": 2.046}], "agreement": {"margin": 0.02, "all methods": {"on_each_member's_sign": {"agree": 6, "disagree": 0}, "on_each_pair's_order": {"agree": 11, "disagree": 3, "too_close_to_tell": 1}}, "PBEsol against r²SCAN": {"on_each_member's_sign": {"agree": 6, "disagree": 0}, "on_each_pair's_order": {"agree": 11, "disagree": 3, "too_close_to_tell": 1}, "mean_difference": 0.0867, "mean_absolute_difference_as_percent_of_the_mean_size": 10.2, "mean_absolute_difference_in_changes_between_members_as_percent_of_their_mean_size": 119.8}, "RPBE against r²SCAN": {"on_each_member's_sign": {"agree": 5, "disagree": 0}, "on_each_pair's_order": {"agree": 10, "disagree": 0}, "mean_difference": -0.235, "mean_absolute_difference_as_percent_of_the_mean_size": 11.2, "mean_absolute_difference_in_changes_between_members_as_percent_of_their_mean_size": 38.0}}}, {"quantity": "the work of separation, in J/m²", "methods_and_checks": [{"for": ["HfN", "ZrN"], "about": "DFT at 0 K in the DFT code, on the lowest form that a search with potentials found, but for any that was set aside. r²SCAN relaxed it, and PBEsol and RPBE are single points, scaled to their own bulk volumes. The boundary has the crystal's own composition. The parted faces keep the boundary's repeat, with no larger reconstruction, and may keep part of the boundary. A larger repeat or a further search may find a weaker cut. Our energies of conducting compounds' boundaries have no lab check, as we found no usable measurement."}, {"for": ["MgO"], "about": "DFT at 0 K in the DFT code, on the lowest form that a search with potentials found, but for any that was set aside. r²SCAN relaxed it, and HSE06 and PBEsol are single points, scaled to their own bulk volumes. The boundary has the crystal's own composition. The parted faces keep the boundary's repeat, or a small multiple of it, with no larger reconstruction, and may keep part of the boundary. A larger repeat or a further search may find a weaker cut. Too few measurements could be compared to pass or fail our energies of oxides' boundaries. The mean error of r²SCAN was 0.83 J/m² for 2 loosely measured polycrystals, MgO and Al₂O₃ (45% of their size). Two or three ordered boundaries stood for each."}, {"for": ["TaC", "TiC", "TiN"], "about": "DFT at 0 K in the DFT code, on the lowest form that a search with potentials found, but for any that was set aside. r²SCAN relaxed it, and PBEsol and RPBE are single points, scaled to their own bulk volumes. The boundary has the crystal's own composition. The parted faces keep the boundary's repeat, or a small multiple of it, with no larger reconstruction, and may keep part of the boundary. A larger repeat or a further search may find a weaker cut. Our energies of conducting compounds' boundaries have no lab check, as we found no usable measurement."}], "members": [{"member": "HfN", "r²SCAN": 3.12, "PBEsol": 3.2, "RPBE": 2.42}, {"member": "MgO", "note": "On average its cut runs about 2 Å to one side of the boundary's plane, so one face may keep most or all of the boundary.", "r²SCAN": 2.17, "HSE06": 1.93, "PBEsol": 2.04}, {"member": "TaC", "r²SCAN": 4.24, "PBEsol": 4.62, "RPBE": 3.53}, {"member": "TiC", "r²SCAN": 4.08, "PBEsol": 4.54, "RPBE": 3.31}, {"member": "TiN", "r²SCAN": 3.14, "PBEsol": 3.34, "RPBE": 2.26}, {"member": "ZrN", "r²SCAN": 2.76, "PBEsol": 3.0, "RPBE": 2.07}], "agreement": {"margin": 0.04, "all methods": {"on_each_member's_sign": {"agree": 6, "disagree": 0}, "on_each_pair's_order": {"agree": 14, "disagree": 1}}, "PBEsol against r²SCAN": {"on_each_member's_sign": {"agree": 6, "disagree": 0}, "on_each_pair's_order": {"agree": 14, "disagree": 0, "too_close_to_tell": 1}, "mean_difference": 0.205, "mean_absolute_difference_as_percent_of_the_mean_size": 7.6, "mean_absolute_difference_in_changes_between_members_as_percent_of_their_mean_size": 27.1}, "RPBE against r²SCAN": {"on_each_member's_sign": {"agree": 5, "disagree": 0}, "on_each_pair's_order": {"agree": 9, "disagree": 0, "too_close_to_tell": 1}, "mean_difference": -0.75, "mean_absolute_difference_as_percent_of_the_mean_size": 21.6, "mean_absolute_difference_in_changes_between_members_as_percent_of_their_mean_size": 11.5}}}, {"quantity": "the excess volume, in Å³/Å²", "methods_and_checks": [{"for": ["HfN", "ZrN"], "about": "DFT at 0 K in the DFT code, on the lowest form that a search with potentials found, but for any that was set aside. r²SCAN relaxed it, and PBEsol and RPBE are single points, scaled to their own bulk volumes. The boundary has the crystal's own composition. The parted faces keep the boundary's repeat, with no larger reconstruction, and may keep part of the boundary. A larger repeat or a further search may find a weaker cut. Our energies of conducting compounds' boundaries have no lab check, as we found no usable measurement."}, {"for": ["MgO"], "about": "DFT at 0 K in the DFT code, on the lowest form that a search with potentials found, but for any that was set aside. r²SCAN relaxed it, and HSE06 and PBEsol are single points, scaled to their own bulk volumes. The boundary has the crystal's own composition. The parted faces keep the boundary's repeat, or a small multiple of it, with no larger reconstruction, and may keep part of the boundary. A larger repeat or a further search may find a weaker cut. Too few measurements could be compared to pass or fail our energies of oxides' boundaries. The mean error of r²SCAN was 0.83 J/m² for 2 loosely measured polycrystals, MgO and Al₂O₃ (45% of their size). Two or three ordered boundaries stood for each."}, {"for": ["TaC", "TiC", "TiN"], "about": "DFT at 0 K in the DFT code, on the lowest form that a search with potentials found, but for any that was set aside. r²SCAN relaxed it, and PBEsol and RPBE are single points, scaled to their own bulk volumes. The boundary has the crystal's own composition. The parted faces keep the boundary's repeat, or a small multiple of it, with no larger reconstruction, and may keep part of the boundary. A larger repeat or a further search may find a weaker cut. Our energies of conducting compounds' boundaries have no lab check, as we found no usable measurement."}], "members": [{"member": "HfN", "r²SCAN": 0.78}, {"member": "MgO", "note": "On average its cut runs about 2 Å to one side of the boundary's plane, so one face may keep most or all of the boundary.", "r²SCAN": 0.71}, {"member": "TaC", "r²SCAN": 0.4}, {"member": "TiC", "r²SCAN": -0.01}, {"member": "TiN", "r²SCAN": 0.42}, {"member": "ZrN", "r²SCAN": 0.45}]}]}